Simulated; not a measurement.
{"reaction": "GaH3(PMe3) → GaH3 + PMe3", "what": "Loss of PMe3 from trihydrido(trimethylphosphine)gallium as a neutral molecule, in the gas", "ligands": {"PMe3": "trimethylphosphine"}, "about": "Each species is calculated as one uncharged molecule in vacuum, in its lowest form found, whatever its form in a real solid, liquid or vapour. Molecules are chosen to fill series, and some have never been made.", "series": ["Loss of PMe3 from MH3(PMe3) as a neutral molecule, in the gas", "Loss of L from GaH3L as a neutral molecule, in the gas", "Loss of PMe3 from Ga(PMe3)Z3 as a neutral molecule, in the gas"], "method": {"program": "Our DFT code, in Gaussian basis sets, with all electrons and scalar relativity (X2C).", "structures": "Shapes, conformers and spins were searched with the learned potential OrbMol-v2. The lowest few of each spin were then relaxed in PBE0-D3(BJ), which also gave the harmonic vibrations. That used x2c-TZVPPall on C and H, and the energies' basis on other atoms.", "energies": "Single points on those structures, each with a search for lower electronic states, in x2c-TZVPPall (quadruple zeta from K on) with added diffuse functions, and with no counterpoise correction. Open shells are unrestricted, and so is a singlet where that lowers it. Each species has the spin that is lowest in ωB97M-V, which is the main method. ωB97M(2) is a double hybrid.", "CCSD(T)": "On restricted Hartree–Fock orbitals, in x2c-TZVPPall, plus MP2's change on going to x2c-QZVPPall with added diffuse functions. Hf to Hg instead have cc-pwCVTZ-PP and cc-pwCVQZ-PP, with core potentials. The valence is correlated, with any shells just under it, and the rest is frozen. It isn't extrapolated to a complete basis.", "ωB97M-V in PySCF": "A repeat in a second code, PySCF, on the same structures, in def2-TZVPPD, which has core potentials beyond Kr and otherwise no relativity.", "thermal_terms": "An ideal gas at 1 bar, of rigid rotors with PBE0-D3(BJ)'s unscaled harmonic vibrations. The entropy of modes under about 100 cm⁻¹ is damped by Grimme's formula. Only one conformer counts, so entropies and free energies of floppy molecules are rough. All the methods share these terms, and the spin–orbit shift.", "charges_and_bond_orders": "Intrinsic charges and spin populations come from our DFT code's own form of intrinsic atomic orbitals, and bond orders are Wiberg–Mayer indices in similar orbitals.", "spin_orbit_coupling": "Only degenerate radicals' first-order lowering is counted, from their PBE0 orbitals, or for a free atom from our DFT code's built-in PBE atom."}, "check_against_measurements": "On 25 measured binding enthalpies of neutral ligands (mostly CO on transition metals, and amines and ethers on group 13), ωB97M-V is off by a mean of 13 kJ/mol (12%), and misses the marks that were set beforehand. Its changes between like molecules are 52% off, and 23 of the 27 clear ones have the right sign. The other methods' mean errors are PBE0-D3(BJ) 14% (a miss), r²SCAN-D4 17% (a miss), ωB97M(2) 27% (a miss), CCSD(T) 9.9% on 18. CCSD(T)'s leaves out 2 cases with a free Cu atom or opposed spins, withheld by a rule made after this check showed that such values can be far off.", "check_of_the_search": "Of 139 random reactions that were searched again, with 2.5 times the effort and other random starts, 0 of 263 species and 2 of 32 saddles came out over 4 kJ/mol lower. The largest fall in a barrier was 41 kJ/mol (13%). The reaction enthalpies moved by a mean of 0.1 kJ/mol (0.04%). That leaves out 1 whose repeat hadn't ended.", "products_less_reactants": {"enthalpy_at_298_K_kJ_per_mol": {"ωB97M-V": 93.0, "PBE0-D3(BJ)": 107.3, "r²SCAN-D4": 110.1, "ωB97M(2)": 97.7, "CCSD(T)": 97.2, "ωB97M-V in PySCF": 95.8}, "agreement": "The 6 values agree on its sign. They span 17 kJ/mol, or 18% of ωB97M-V's.", "its_parts_kJ_per_mol": {"ωB97M-V electronic energy": 100.1, "spin–orbit shift": 0.0, "PBE0-D3(BJ) zero-point energy": -7.9, "heating to 298 K": 0.8}, "PBE0-D3(BJ)_entropy_at_298_K_J_per_mol_K": 134, "ωB97M-V_Gibbs_energy_at_1_bar_kJ_per_mol": {"298 K": 53, "500 K": 24, "700 K": -4}, "D3(BJ)_dispersion's_part_of_PBE0's_value_kJ_per_mol": 11.4}, "the_broken_bond_in_PBE0-D3(BJ)": {"ligand": "PMe3", "distances_Å": {"Ga–P": 2.427}, "bond_order": 0.69, "relaxed_force_constant_N_per_m": 85, "ligand's_intrinsic_charge_e": 0.45, "ligand's_Bader_charge_e": 0.21, "electronic_energy_to_part_the_unrelaxed_fragments_kJ_per_mol": 142, "their_relaxation_afterwards_kJ_per_mol": {"the rest": -19, "the ligand": -9}}, "ceilings_on_the_rate": {"method": "A rough ceiling, as no path was searched: the equilibrium constant, times the rate at which the two products would rejoin if every collision of hard spheres 5 Å across did so, and at most kT/h. A barrier to rejoining, a change of spin or the need to line up makes the real rate lower, perhaps by powers of ten. It's the forward rate alone, in the high-pressure limit, so a small molecule at a reactor's pressure can be far slower, and a surface far faster. The rates aren't checked against measurements, and an error of 10 kJ/mol changes one 8-fold at 300 °C. The methods share their entropies, whose error can be tenfold too, and isn't in the spread.", "200 °C": {"log10_of_the_rate_per_s": {"ωB97M-V": 6.7, "PBE0-D3(BJ)": 5.1, "r²SCAN-D4": 4.8, "ωB97M(2)": 6.2, "CCSD(T)": 6.2}, "spread_across_methods_in_powers_of_ten": 1.9, "in_ωB97M-V": {"set_by": "the products' parting", "ΔH_kJ_per_mol": 91, "log10_of_the_prefactor_of_exp(−ΔH/RT)_per_s": 16.7}}, "300 °C": {"log10_of_the_rate_per_s": {"ωB97M-V": 8.5, "PBE0-D3(BJ)": 7.2, "r²SCAN-D4": 6.9, "ωB97M(2)": 8.0, "CCSD(T)": 8.1}, "spread_across_methods_in_powers_of_ten": 1.6, "in_ωB97M-V": {"set_by": "the products' parting", "ΔH_kJ_per_mol": 89, "log10_of_the_prefactor_of_exp(−ΔH/RT)_per_s": 16.6}}, "400 °C": {"log10_of_the_rate_per_s": {"ωB97M-V": 9.7, "PBE0-D3(BJ)": 8.6, "r²SCAN-D4": 8.4, "ωB97M(2)": 9.4, "CCSD(T)": 9.4}, "spread_across_methods_in_powers_of_ten": 1.3, "in_ωB97M-V": {"set_by": "the products' parting", "ΔH_kJ_per_mol": 88, "log10_of_the_prefactor_of_exp(−ΔH/RT)_per_s": 16.5}}}, "species": [{"species": "GaH3(PMe3)", "name": "trihydrido(trimethylphosphine)gallium", "formula": "C3H12GaP", "spin": "singlet", "starts_relaxed": {"by the learned potential": 32, "by DFT, until clearly higher": 2}, "in_PBE0-D3(BJ)": {"bonds_to_the_centre": [{"ligand": "H", "count": 3, "distances_Å": {"Ga–H": 1.569}, "bond_order": 0.95, "relaxed_force_constant_N_per_m": 203, "ligand's_intrinsic_charge_e": -0.17}, {"ligand": "PMe3", "count": 1, "distances_Å": {"Ga–P": 2.427}, "bond_order": 0.69, "relaxed_force_constant_N_per_m": 85, "ligand's_intrinsic_charge_e": 0.45}], "angles_degrees": {"H–Ga–H": [117], "H–Ga–P": [99, 100]}, "centre's_charge_e": {"intrinsic": 0.05, "Bader": 1.08}, "dipole_moment_D": 5.77, "highest_filled_level_eV": -7.38, "orbital_gap_eV": 6.89, "zero_point_energy_kJ_per_mol": 352.6, "entropy_at_298_K_J_per_mol_K": 399, "strongest_harmonic_infrared_bands_[cm⁻¹,km/mol]": [[696, 390], [747, 72], [761, 105], [978, 65], [1902, 564]], "atoms_Å": "Ga 0.000 0.000 0.000; H -0.894 0.604 -1.139; H 1.299 0.788 0.387; H 0.040 -1.563 0.130; C -3.044 -0.227 1.862; P -1.390 0.521 1.920; C -1.712 2.292 2.164; C -0.710 -0.030 3.512; H -2.942 -1.310 1.796; H -3.633 0.031 2.744; H -3.560 0.120 0.966; H -2.201 2.690 1.275; H -0.762 2.812 2.290; H -2.343 2.470 3.037; H -1.373 0.221 4.341; H 0.261 0.443 3.666; H -0.560 -1.109 3.480"}}, {"species": "GaH3", "name": "gallium trihydride", "formula": "H3Ga", "spin": "singlet", "starts_relaxed": {"by the learned potential": 16, "by DFT, until clearly higher": 3}, "in_PBE0-D3(BJ)": {"bonds_to_the_centre": [{"ligand": "H", "count": 3, "distances_Å": {"Ga–H": 1.554}, "bond_order": 0.95, "relaxed_force_constant_N_per_m": 228, "ligand's_intrinsic_charge_e": -0.16}], "angles_degrees": {"H–Ga–H": [120]}, "centre's_charge_e": {"intrinsic": 0.47, "Bader": 1.18}, "dipole_moment_D": 0.0, "highest_filled_level_eV": -8.59, "orbital_gap_eV": 6.77, "zero_point_energy_kJ_per_mol": 49.2, "entropy_at_298_K_J_per_mol_K": 218, "strongest_harmonic_infrared_bands_[cm⁻¹,km/mol]": [[732, 157], [766, 275], [1989, 496]], "atoms_Å": "Ga 0.000 0.000 0.000; H 0.301 0.939 -1.200; H 1.107 -0.299 1.048; H -1.408 -0.639 0.152"}}, {"species": "PMe3", "name": "trimethylphosphine", "formula": "C3H9P", "smiles": "CP(C)C", "spin": "singlet"}], "run_times": ["search over shapes, conformers and spins, with the learned potential OrbMol-v2, 3 runs (4 to 17 atoms): 14 to 90 s each on 4 vCPUs (AMD EPYC).", "PBE0-D3(BJ) relaxations and vibrations, in our DFT code (17 atoms): 164 s on 8 vCPUs (AMD EPYC).", "single points in four functionals, with PBE0's charges and bond orders, in our DFT code (17 atoms): 76 s on 8 vCPUs (AMD EPYC).", "PBE0-D3(BJ) relaxations and vibrations, in our DFT code, 2 runs (4 to 13 atoms): 23 to 41 s each on 4 vCPUs (AMD EPYC).", "single points in four functionals, with PBE0's charges and bond orders, in our DFT code, 2 runs (4 to 13 atoms): 22 to 56 s each on 4 vCPUs (AMD EPYC).", "CCSD(T) in a triple-zeta basis, and MP2 in a quadruple-zeta one, in our DFT code, 2 runs (13 to 17 atoms): 18 to 89 s each on 16 vCPUs (AMD EPYC).", "CCSD(T) in a triple-zeta basis, and MP2 in a quadruple-zeta one, in our DFT code (4 atoms): 6 s on 4 vCPUs (AMD EPYC).", "PBE0-D3(BJ) single points of the two unrelaxed fragments, in our DFT code (4 atoms): 10 s on 4 vCPUs (AMD EPYC)."]}